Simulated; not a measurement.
{"formula": "CaYNi2", "space_group": "R3m", "property": "relaxed structure and formation energy", "method": {"name": "r²SCAN+rVV10", "program": "dft", "known_error": "On layered crystals in our tests, it missed measured formation enthalpies by 0.08 eV per atom and volumes by 1.9% on average. Its competing phases and elements may have used any of our builds. Put on one zero, their energies agreed within 0.13 meV per atom in nine of ten, but about one magnetic run in fifty ended in another state."}, "notes": ["A learned potential took the relaxation's first steps, and DFT finished it. No distortion of lower symmetry was looked for, except any that an order of spins or orbitals brings, so the crystal may be unstable against one.", "The hull is built from a list of measured and predicted phases of these elements, in the same method. Most of those were relaxed by a learned potential and then loosely by DFT, which in a few left the potential's cell as it was.", "In our tests the cohesive energies of 22 transition metals missed by 0.4 eV per atom on average, and a compound carries its elements' errors in proportion.", "The states at the Fermi level are averaged over about 0.1 eV.", "A label such as Ni1 counts that element's sites, in the structure's order.", "Our list of phases has no other structure of this formula, so none was compared."], "caution": "Some of these results are doubtful; see the notes after them.", "values": {"formation_energy_eV_per_atom": -0.179, "energy_above_hull_meV_per_atom": 98, "cohesive_energy_eV_per_atom": 4.27, "band_gap_eV": 0.0, "states_at_fermi_level_per_eV_per_atom": 0.55, "unenhanced_sommerfeld_coefficient_mJ_per_K2_per_mol_of_atoms": 1.3, "density_g_per_cm3": 4.33, "volume_Å3_per_atom": 23.61, "magnetic_order": "ferromagnetic", "kind_of_order_is_decided_in_this_method": false, "net_moment_μB_per_formula_unit": 0.58, "dimensions_of_bonding": 2, "is_polar": true, "nearest_neighbours_Å": {"Ni–Ni": 2.28, "Y–Ni": 2.82, "Ca–Ni": 3.01}, "neighbours": {"Ca": "6 Ni (3 at 3.01 and 3 at 3.02 Å)", "Y": "6 Ni (3 at 2.82 and 3 at 2.83 Å)", "Ni1": "3 Ni at 2.28 Å, 3 Y at 2.83 Å and 3 Ca at 3.01 Å", "Ni2": "3 Ni at 2.28 Å, 3 Y at 2.82 Å and 3 Ca at 3.02 Å"}, "shortest_distances_of_other_pairs_Å": {"Ca–Y": 3.66, "Ca–Ca": 3.94, "Y–Y": 3.94}, "lowest_mixture_of_other_formulas": [{"formula": "YNi2", "space_group": "Fd-3m", "share_of_atoms": 0.75, "formation_energy_eV_per_atom": -0.369, "structure_is_from": "the Materials Project"}, {"formula": "Ca", "share_of_atoms": 0.25}], "energy_above_that_mixture_meV_per_atom": 98}, "structure": {"cell": {"a": 3.94, "c": 21.07}, "sites": [["Ca", "3a", 0, 0, 0], ["Y", "3a", 0, 0, 0.1736], ["Ni", "3a", 0, 0, 0.4267], ["Ni", "3a", 0, 0, 0.7609]], "relaxed_in": "r²SCAN+rVV10", "before_relaxation": {"source": "a calculated one from the Alexandria database", "space_group": "R3m", "cell": {"a": 4.002, "c": 20.976}, "sites": [["Ca", "3a", 0, 0, 0], ["Y", "3a", 0, 0, 0.1733], ["Ni", "3a", 0, 0, 0.4266], ["Ni", "3a", 0, 0, 0.7609]]}}, "notes_on_the_results": {"notes": ["The strongest bonds, judged by their lengths, form layers, and the shortest contact between those is Ca–Y at 4.06 Å.", "The formation energy is relative to fcc Ca, hcp Y (ferromagnetic in r²SCAN+rVV10, unlike the real metal; the moments lower that metal by about 40 meV per Y atom) and ferromagnetic fcc Ni.", "The magnetic order is undecided, since the lowest states are too close to rank with confidence. DFT often gives a metal weak moments that the real one lacks, so this one's may not be real."]}, "run_times": {"relaxation_and_ground_state": ["The learned potential PET-OMat, first guess at the structure, which DFT may not use (4 atoms): 7 s on 4 vCPUs (Intel Xeon).", "r²SCAN+rVV10 single point, 6 runs: from 5 s (4 atoms, 392 k-points, light settings) to 65 s (8 atoms, 196 k-points, spin-polarised, light settings) on 4 vCPUs, summing to 2.4 min.", "r²SCAN+rVV10 single point, 4 runs (spin-polarised): from 16 s (8 atoms, 196 k-points, light settings) to 88 s (16 atoms, 108 k-points, light settings) on 16 vCPUs, summing to 2.9 min.", "r²SCAN+rVV10 relaxation, 2 runs (4 atoms, spin-polarised): 19 s (500 k-points, 5 steps) and 52 s (2,704 k-points, 4 steps) on 16 vCPUs (AMD EPYC).", "r²SCAN+rVV10 single point (4 atoms, 392 k-points, spin-polarised, light settings): 37 s on 4 vCPUs (AMD EPYC).", "r²SCAN+rVV10 single point, 2 runs (8 atoms, 196 k-points, spin-polarised, light settings): 76 to 79 s each on 16 vCPUs.", "r²SCAN+rVV10 single point with band energies (4 atoms, 2,704 k-points, bands at 266 k-points, spin-polarised): 41 s on 16 vCPUs (AMD EPYC).", "Together these used 2.2 vCPU-hours."]}}